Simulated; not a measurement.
{"formula": "Na2PbUCl8", "space_group": "P2/m", "property": "effective masses", "method": {"name": "r²SCAN+U without spin–orbit coupling or phonons, as the bare bands' conductivity masses, averaged over each edge's carriers at 300 K", "program": "The DFT code and BoltzTraP2 26.3.1", "known_error": "We have no test on magnets or on bands as narrow as its electrons', whose masses depend strongly on the functional and the U, and whose real carriers often hop as small polarons."}, "notes": ["A carrier's mass is the harmonic mean over directions.", "The distance to the next band is the least at one k-point, among the states within 0.1 eV of the edge.", "A density-of-states mass is that of one band with both spins which would hold as many carriers.", "The moments are held in their order, which a real crystal may have lost at 300 K. Another order, even of nearly the same energy, can halve or double a heavy mass.", "Values are capped at 50 mₑ. A heavier mass is only rough, and the interpolation's noise can make it far too light.", "These masses can depend strongly on the U, and with the same U two codes differed by a quarter in one of our tests. Real carriers in such a crystal may hop as small polarons, which are left out.", "In reality an actinide's 5f bands are much changed by spin–orbit coupling and by correlation, which are left out, so the figures for any edge that is made of them are only a rough guide.", "Coordinates of k are in the reciprocal axes of the conventional cell.", "The remaining notes are on the crystal's structure and ground state.", "The ground state's moments on uranium are the spins alone, without the orbital moments that spin–orbit coupling brings. The real moments on uranium, and their order, may be quite different, or they may vanish.", "In our tests on UO₂, CeO₂ and CeF₃, the gap in r²SCAN+U was about 1 to 3 eV too narrow (against the measured gaps in Chen and Kaltsoyannis, J. Phys. Chem. C 126, 11426, 2022; Lukens et al., Chemical Science, 2023; and Itoh et al., Journal of Luminescence, 2009).", "r²SCAN+U can choose the wrong magnetic order, or give one to a crystal that really has none."], "caution": "Some of these results are doubtful; see the notes after them.", "values": {"electron_mass_mₑ": "over 50", "electron_masses_by_direction_mₑ": {"along a": "over 50", "along b": "over 50", "normal to the ab plane": "over 50"}, "electron_density_of_states_mass_mₑ": 17, "effective_density_of_conduction_states_at_300_K_per_cm3": 1.7e+21, "conduction_bottom_at": "Γ", "distance_to_the_next_conduction_band_of_its_spin_eV": 0.47, "distance_to_the_conduction_bottom_of_the_other_spin_eV": 1.06, "hole_mass_mₑ": 0.94, "hole_masses_by_direction_mₑ": {"along [101]": 0.36, "along b": 2.6, "at 2° from [10−1]": "over 50"}, "hole_density_of_states_mass_mₑ": 2.6, "effective_density_of_valence_states_at_300_K_per_cm3": 1.1e+20, "valence_top_at": "zone-boundary point k = (0.5, 0.5, 0)", "distance_to_the_next_valence_band_of_its_spin_eV": 0.23, "distance_to_the_valence_top_of_the_other_spin_eV": 0.04}, "structure": {"cell": {"a": 6.359, "b": 8.573, "c": 6.58, "beta": 92.25}, "sites": [["Na", "2i", 0, 0.2416, 0], ["Pb", "1g", 0.5, 0, 0.5], ["U", "1h", 0.5, 0.5, 0.5], ["Cl", "2m", 0.2227, 0, 0.1646], ["Cl", "2n", 0.2349, 0.5, 0.1795], ["Cl", "4o", 0.2766, 0.2759, 0.6623]], "relaxed_in": "r²SCAN+U (U = 1 eV on uranium)", "starting_structure": "a calculated one from the Alexandria database"}, "ground_state": {"method": "r²SCAN+U", "program": "dft", "energy_above_hull_meV_per_atom": 39, "magnetic_order": "ferromagnetic", "kind_of_order_is_decided_in_this_method": false}, "notes_on_the_results": {"notes": ["The conduction band comes within 0.02 eV of its bottom at the zone-boundary point k = (0, 0.5, 0.5) too.", "Electrons, whose edge lies at Γ: 96 mₑ along a, 2200 along b and 3500 normal to the ab plane, with a harmonic mean of 270. Their band comes within 0.02 eV of that edge at the zone-boundary point k = (0, 0.5, 0.5), where the gap counts as direct. Their density-of-states mass, that of one band with both spins which would hold as many carriers as all their valleys do, is 16.8 mₑ. At the edge's own wavevector, the next band of its spin lies 0.52 eV higher. Among the states within 0.1 eV of the edge, that vertical distance falls to about 0.47 eV. The other spin's edge lies about 1.06 eV higher.", "The valence band comes within 0.02 eV of its top at the zone-boundary point k = (0, 0.5, 0.5) too.", "Holes, whose edge lies at the zone-boundary point k = (0.5, 0.5, 0): 0.36 mₑ along [101], 2.57 along b and 390 at 2° from [10−1], with a harmonic mean of 0.94. Their band comes within 0.02 eV of that edge at the zone-boundary point k = (0, 0.5, 0.5), where the gap counts as direct. Their density-of-states mass, that of one band with both spins which would hold as many carriers as all their valleys do, is 2.61 mₑ. At the edge's own wavevector, the next band of its spin lies 0.32 eV lower. Among the states within 0.1 eV of the edge, that vertical distance falls to about 0.23 eV. The other spin's edge lies about 0.04 eV lower.", "The gap of these bands, 1.38 eV, is well under HSE06's, 2.81, so their edges may be other states than the real ones, or have other shapes.", "The remaining notes are on the crystal's structure and ground state.", "The magnetic order is undecided, since the lowest states are too close to rank with confidence."]}, "run_times": {"this_property": ["r²SCAN+U single point with band energies, 6 runs (12 atoms, 108 k-points, spin-polarised): from 64 s (bands at 1 k-point) to 2.3 min (bands at 320 k-points) on 16 vCPUs (Intel Xeon), summing to 9.5 min.", "BoltzTraP2, band interpolation and Boltzmann transport (12 atoms, 6 bands, 572 irreducible k-points): 3 s on 4 vCPUs (AMD EPYC).", "Together these used 2.5 vCPU-hours."]}}